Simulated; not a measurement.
{"subject": "Diffusion of one Ir adatom on Ir(111) with Au in a quarter of its top layer", "series": ["Ir adatoms on Ir(111), with a solute in a quarter of its top layer, in which the solute changes"], "substrate": "The cell has Au₄Ir₆₀ and one adatom, in 10.84 × 10.84 Å at 60°, and is 22.1 Å high. It was cut from the fcc crystal (a = 3.834 Å in r²SCAN+rVV10), with close-packed rows along x, and its lowest 32 atoms are held. The added element's arrangement is a chosen model, p(2×2), and wasn't compared with others, such as mixed, clustered or misfitted ones. The clean slab was relaxed in each semilocal method, also from one random shake, which found nothing lower by over 0.02 eV. No other reconstruction was tried, whatever the real face does.", "method": {"r²SCAN+rVV10": "Plane-wave PAW in the DFT code, with a cutoff of 570 eV (the middle of a smooth one), 3 × 3 k-points centred on Γ, Gaussian smearing of 0.15 eV extrapolated to zero, and a dipole correction. Spin is collinear, with a free moment. Each site and saddle is converged to 0.03 eV/Å on DFT's own forces, and each saddle's DFT curvature along its path is negative or nearly zero, unless a doubt says otherwise. Forces had an SCF tolerance of 1e-6 eV an atom, which is looser than the default. Each energy had the default, and the program's search for lower electronic states.", "PBEsol": "Converged in the same way at its own lattice constant (-0.1%), with a cutoff of 420 eV. Its points began at r²SCAN+rVV10's, and it had no search of its own for other sites or paths.", "RPBE": "Converged in the same way at its own lattice constant (+1.4%), with a cutoff of 420 eV. Its points began at r²SCAN+rVV10's, and it had no search of its own for other sites or paths.", "search": "The learned potential PET-MAD-S v1.6.0 and then PET-OMAD-S v1.0.0, corrected to this case's 25 r²SCAN+rVV10 points, proposed the structures. From 9 unlike places it found 2 sites and traced 1 path between sites, and 5 exchanges with one surface atom, of which DFT followed the lowest if it came within about 0.6 eV of the hops. Every energy here is DFT's, but which sites a saddle joins, and the stability of each point in other directions, rest on that corrected potential.", "left_out": "The energies have no zero-point or thermal part, and no spin–orbit coupling. The cell is neutral, and the surface has no defects but those named."}, "known_errors": ["No measurement on a strained, capped, alloyed or partly covered metal was compared. Against 87 measured barriers on flat faces, mostly of metals, r²SCAN+rVV10's median error is 26% (0.08 eV), more often too high than too low, which misses our mark of 20%. Between cases that share an adatom or a substrate and differ by over 0.1 eV, it has the right order in 169 of 186 pairs, with a mean error of 47% of the mean difference. The measurements have errors too, and those of different laboratories sometimes differ severalfold. On the 67 that all three have, the median errors are 25% in r²SCAN+rVV10, 26% in PBEsol and 19% in RPBE.", "Against 26 measured adsorption energies of metal atoms, nearly all on metals, r²SCAN+rVV10's median error is 26% (0.53 eV; always guessing the measured median gives 15%), and it binds too strongly in 21. That misses our mark of 10%.", "A harder search from other starts, begun on another potential, was made for 24 random cases of this sort. It changed none of 31 barriers by over 0.03 eV, and 2 more had a value in only one of the searches. Rearranged structures are only met by chance, and it met one over 0.1 eV below the usual search's lowest in 1 of those cases. In one its lowest site was 1.6 eV (20%) higher.", "In 15 random cases on flat metals, two more layers with a finer k-mesh and more vacuum changed barriers by a mean of 0.01 eV (2% of their mean size) and at most 0.03 eV, and adsorption energies by a mean of 0.04 eV (1% or less of their mean size) and at most 0.14 eV. In 1 case the larger cell gave no barrier. In one more the two cells' lowest sites were unlike structures, 2.8 eV apart.", "In 11 random cases on flat metals, a wider cell changed barriers by a mean of 0.01 eV (3% of their mean size) and at most 0.07 eV, and adsorption energies by a mean of 0.04 eV (1% of their mean size) and at most 0.11 eV. In one more the two cells' lowest sites were unlike structures, 1.1 eV apart."], "meanings": "An adsorption energy is from the clean slab and the free atom, and is negative where the atom binds. A barrier for hopping is the highest saddle on the lowest route that was found from the adatom's lowest site to a copy of it, less that site's energy. A structure counts as rearranged, and not as a site, if an atom of the slab has left its place, or if the adatom lies over 2 Å below where it would touch the slab from above (by covalent radii). In an exchange the adatom takes a surface atom's place, and that atom becomes the adatom. Its barrier also counts from the lowest site.", "energies_eV": {"barrier for hopping, in the easiest direction": {"r²SCAN+rVV10": 1.402, "PBEsol": 1.429, "RPBE": 1.363}, "barrier for exchange with a surface atom": {"r²SCAN+rVV10": 1.353, "PBEsol": 1.53, "RPBE": 1.171}, "adsorption energy": {"r²SCAN+rVV10": -5.649, "PBEsol": -6.326, "RPBE": -4.916}}, "agreement_between_methods": ["The barrier for hopping spans 0.066 eV among these 3 methods, or 5% of their mean size.", "The adsorption energy spans 1.410 eV among these 3 methods, or 25% of their mean size.", "Of the easiest hop and exchange, the easiest hop is lower in PBEsol, while exchange is lower in r²SCAN+rVV10 and RPBE.", "They agree on the sign of each energy that more than one of them gives."], "rates_per_second": {"about": "At 25, 100, 250 and 400 °C, for crossing one copy of that saddle from the site that its barrier counts from, by transition-state theory with no tunnelling or recrossing. Every method takes r²SCAN+rVV10's prefactors, which treat the adatom alone, on a held slab, as a quantum harmonic oscillator. The prefactors haven't been checked against measurements, and an error of 0.1 eV in a barrier changes a rate 49-fold at 25 °C and 5.6-fold at 400 °C.", "hopping, in the easiest direction": {"prefactor": "2.8e12, 2.7e12, 2.7e12, 2.7e12 (from vibrations of 2.9, 2.9 and 4.9 THz at the site, and 3.0 and 5.0 THz across the saddle)", "r²SCAN+rVV10": "5.5e-12, 3.2e-7, 8.5e-2, 8.7e1", "PBEsol": "1.9e-12, 1.4e-7, 4.7e-2, 5.5e1", "RPBE": "2.5e-11, 1.1e-6, 2.0e-1, 1.7e2", "fastest_over_slowest": "13, 7.8, 4.3, 3.1"}, "exchange with a surface atom": {"prefactor": "2.8e12, 2.7e12, 2.7e12, 2.7e12 (assumed to be that for hopping in the easiest direction, so these rates may be tenfold off or more)", "r²SCAN+rVV10": "3.7e-11, 1.5e-6, 2.5e-1, 2.0e2", "PBEsol": "3.8e-14, 6.0e-9, 5.0e-3, 9.6e0", "RPBE": "4.4e-8, 4.2e-4, 1.4e1, 4.7e3", "fastest_over_slowest": "1.2e6, 7.1e4, 2.9e3, 4.9e2"}}, "routes_in_r²SCAN+rVV10": {"barrier for hopping, in the easiest direction": "Routes of this height span the whole plane. On the corrected potential one of them has 2 moves, of 3.1 and 3.1 Å, and advances by (2.7, -4.7) Å.", "barrier for exchange with a surface atom": "On the corrected potential the Ir atom that is pushed out ends 3.1 Å from where the adatom was."}, "sites_and_saddles_in_r²SCAN+rVV10": {"lowest site": {"place": "an hcp hollow (above an atom of the second layer)", "nearest_neighbours_A": "3 Ir at 2.44", "height_over_the_clean_slab's_outermost_atom_A": 1.49, "most_displaced_atom_of_the_slab": "Ir, by 0.16 Å", "adatom's_Bader_charge_e": -0.06, "adatom's_Hirshfeld_moment_muB": 0.65, "cell's_moment_muB": 1.18, "change_in_the_work_function_eV": -0.44, "atoms_around_the_adatom_A": "Ir 0.00 0.00 0.00; Ir 1.48 0.85 -1.74; Ir 0.00 -1.71 -1.74; Ir -1.48 0.85 -1.74; Au 2.73 -1.57 -1.47; Au 0.00 3.15 -1.47; Au -2.73 -1.57 -1.47; Ir 0.00 0.00 -3.97"}, "saddle of the hop": {"energy_over_the_lowest_site_eV": 1.402, "place": "0.4 Å from a bridge", "nearest_neighbours_A": "1 Ir at 2.33, 1 Au at 2.57", "height_over_the_clean_slab's_outermost_atom_A": 1.71, "most_displaced_atom_of_the_slab": "Au, by 0.18 Å", "adatom's_Bader_charge_e": -0.01, "adatom's_Hirshfeld_moment_muB": 1.43, "cell's_moment_muB": 2.37, "change_in_the_work_function_eV": -0.46, "adatom's_rough_share_of_the_motion_along_the_path": 0.93, "atoms_around_the_adatom_A": "Ir 0.00 0.00 0.00; Ir 0.54 -0.96 -2.05; Au -0.93 1.64 -1.74; Ir -2.18 -0.83 -1.97; Ir 1.80 1.49 -1.96; Ir 3.23 -0.88 -2.03; Ir -0.87 -3.24 -2.03; Au 1.87 -3.23 -1.67"}, "saddle of the exchange": {"energy_over_the_lowest_site_eV": 1.353, "nearest_neighbours_A": "1 Ir at 2.34, 2 Ir at 2.40", "height_over_the_clean_slab's_outermost_atom_A": 1.15, "most_displaced_atom_of_the_slab": "Ir, by 1.86 Å, with its neighbours 1 Ir at 2.34, 2 Ir at 2.41 Å", "adatom's_Bader_charge_e": -0.02, "adatom's_Hirshfeld_moment_muB": 0.28, "cell's_moment_muB": 0.49, "change_in_the_work_function_eV": -0.07, "adatom's_rough_share_of_the_motion_along_the_path": 0.51, "atoms_around_the_adatom_A": "Ir 0.00 0.00 0.00; Ir 0.00 -2.34 0.03; Ir -1.50 1.20 -1.44; Ir 1.50 1.20 -1.44; Au 2.71 -1.20 -1.06; Au -2.71 -1.20 -1.06; Ir 0.00 0.33 -3.62; Au 0.00 3.48 -1.12; Ir 1.47 -3.58 -1.43; Ir -1.47 -3.58 -1.43"}, "other site 1": {"energy_over_the_lowest_site_eV": 0.108, "place": "an fcc hollow (above no atom of the second layer)", "nearest_neighbours_A": "3 Ir at 2.46", "height_over_the_clean_slab's_outermost_atom_A": 1.62, "most_displaced_atom_of_the_slab": "Ir, by 0.11 Å", "adatom's_Bader_charge_e": -0.07, "adatom's_Hirshfeld_moment_muB": 0.56, "cell's_moment_muB": 1.19, "change_in_the_work_function_eV": -0.5, "atoms_around_the_adatom_A": "Ir 0.00 0.00 0.00; Ir -1.41 -0.82 -1.85; Ir 1.41 -0.82 -1.85; Ir 0.00 1.63 -1.85; Au 0.00 -3.15 -1.59; Au -2.73 1.58 -1.59; Au 2.73 1.58 -1.59"}}, "clean_surface": {"work_function_eV": {"r²SCAN+rVV10": 5.54, "PBEsol": 5.54, "RPBE": 5.28}, "top_layer's_d_band_centre_from_the_Fermi_level_eV": {"r²SCAN+rVV10": {"Au": -4.14, "Ir": -2.2}}}, "free_atom": {"moment_muB": {"r²SCAN+rVV10": 3.0, "PBEsol": 3.0, "RPBE": 3.0}}, "run_times": ["r²SCAN+rVV10 relaxation of a bulk metal in the DFT code (1 atoms): 12 s on 8 vCPUs (AMD EPYC).", "r²SCAN+rVV10 relaxation of a clean slab (64 atoms): 636 s on 16 vCPUs (AMD EPYC).", "search for sites and paths on the learned potential PET-MAD-S v1.6.0 (65 atoms): 380 s on 8 vCPUs (AMD EPYC).", "r²SCAN+rVV10 single points that steer the search in the DFT code, 7 runs (65 atoms): 226 to 376 s each on 16 vCPUs (AMD EPYC, Intel Xeon).", "search for sites and paths on the learned potential PET-OMAD-S v1.0.0, corrected to the DFT points so far, 3 runs (65 atoms): 77 to 351 s each on 8 vCPUs (AMD EPYC).", "r²SCAN+rVV10 points that settle a minimum, and its search for lower states, in the DFT code, 2 runs (65 atoms): 1,155 to 1,588 s each on 16 vCPUs (Intel Xeon).", "r²SCAN+rVV10 points that settle a saddle, and its search for lower states, in the DFT code, 2 runs (65 atoms): 749 to 1,183 s each on 16 vCPUs (AMD EPYC).", "r²SCAN+rVV10 single point of a clean slab, with the search for lower states, in the DFT code (64 atoms): 637 s on 16 vCPUs (AMD EPYC).", "r²SCAN+rVV10 states of a free atom in the DFT code (1 atoms): 242 s on 8 vCPUs (AMD EPYC).", "r²SCAN+rVV10 single points for the adatom's vibrations in the DFT code, 2 runs (65 atoms): 1,117 to 1,173 s each on 16 vCPUs (Intel Xeon).", "PBEsol relaxation of a bulk metal in the DFT code (1 atoms): 8 s on 8 vCPUs (AMD EPYC).", "PBEsol relaxation of a clean slab, 2 runs (64 atoms): 31 to 305 s each on 16 vCPUs (AMD EPYC, Intel Xeon).", "PBEsol single point of a clean slab, with the search for lower states, in the DFT code (64 atoms): 190 s on 16 vCPUs (AMD EPYC).", "PBEsol states of a free atom in the DFT code (1 atoms): 30 s on 8 vCPUs (AMD EPYC).", "PBEsol points that settle a minimum, and its search for lower states, in the DFT code, 2 runs (65 atoms): 211 to 308 s each on 16 vCPUs (AMD EPYC, Intel Xeon).", "PBEsol points that settle a saddle, and its search for lower states, in the DFT code, 2 runs (65 atoms): 356 to 373 s each on 16 vCPUs (AMD EPYC).", "RPBE relaxation of a bulk metal in the DFT code (1 atoms): 9 s on 8 vCPUs (AMD EPYC).", "RPBE relaxation of a clean slab, 2 runs (64 atoms): 20 to 217 s each on 16 vCPUs (AMD EPYC).", "RPBE single point of a clean slab, with the search for lower states, in the DFT code (64 atoms): 200 s on 16 vCPUs (AMD EPYC).", "RPBE states of a free atom in the DFT code (1 atoms): 49 s on 8 vCPUs (AMD EPYC).", "RPBE points that settle a minimum, and its search for lower states, in the DFT code, 2 runs (65 atoms): 241 to 403 s each on 16 vCPUs (AMD EPYC).", "RPBE points that settle a saddle, and its search for lower states, in the DFT code, 2 runs (65 atoms): 596 to 1,125 s each on 16 vCPUs (Intel Xeon)."]}